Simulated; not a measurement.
{"formula": "Cr2O2ClF", "space_group": "Pmm2", "property": "refractive index and optical absorption", "method": {"name": "r²SCAN+U+rVV10 by independent particles, moved to HSE06's gap, without excitons, local fields, phonons or spin–orbit coupling", "program": "dft", "known_error": "We have no test on magnets, and in our tests on 54 other crystals with direct gaps over 1.2 eV, it missed the refractive index measured below the gap by 3% on average."}, "notes": ["In a magnet one shift for all transitions is crude, and those within an ion's own shell, which colour many such crystals, are missing. Local fields would lower the index and the absorption most for light polarised perpendicular to its layers. In our tests on four layered semiconductors, that index less the one within the layers was 0.2 to 0.6 too high, so a large birefringence may be half the real one, and a small one many times too small or of the wrong sign.", "The onsets share the error of HSE06's gap. In our tests on 44 magnetic insulators of 3d metals, HSE06 missed the measured gap, mostly an edge of absorption, by 0.7 eV on average, and was usually too wide.", "Coordinates of k are in the reciprocal axes of the conventional cell.", "The remaining notes are on the crystal's structure and ground state.", "In our tests on oxides, the gap in r²SCAN with a U missed measured ones by 0.5 eV on average, and was about as often too wide as too narrow.", "r²SCAN+U+rVV10 can choose the wrong magnetic order, or give one to a crystal that really has none."], "caution": "The crystal's structure or ground state is in some doubt; see the notes after the results.", "values": {"refractive_index_at_long_wavelengths": 1.99, "electronic_permittivity": 3.96, "refractive_index_at_589_nm": 2.05, "refractive_index_at_589_nm_by_polarisation": {"along a": 2.09, "along b": 2.08, "along c": 1.97}, "birefringence_at_long_wavelengths": 0.103, "birefringence_at_589_nm": 0.113, "abbe_number": 24, "onset_of_direct_absorption_at_1_per_μm_eV": 3.72, "onset_above_band_gap_eV": 0.05, "onset_of_direct_absorption_at_10_per_μm_eV": 4.58, "direct_absorption_at_589_nm_per_μm": 0, "efficiency_of_an_ideal_solar_cell_0.5_μm_thick_by_direct_absorption_percent": 0.5}, "structure": {"cell": {"a": 3.083, "b": 3.871, "c": 6.683}, "sites": [["Cr", "1a", 0, 0, 0], ["Cr", "1d", 0.5, 0.5, 0.2543], ["O", "1b", 0, 0.5, 0.0606], ["O", "1c", 0.5, 0, 0.193], ["Cl", "1b", 0, 0.5, 0.5111], ["F", "1c", 0.5, 0, 0.8197]], "relaxed_in": "r²SCAN+U+rVV10 (U = 1 eV on Cr)", "starting_structure": "a calculated one from the Open Quantum Materials Database"}, "ground_state": {"method": "r²SCAN+U+rVV10", "program": "dft", "energy_above_hull_meV_per_atom": 51, "magnetic_order": "ferromagnetic", "kind_of_order_is_decided_in_this_method": false}, "notes_on_the_results": {"notes": ["Every transition is moved up by 1.50 eV, which makes the least direct gap 3.72 eV, as in HSE06. The band gap in HSE06 is 3.67 eV, and without phonons nothing is absorbed between the two.", "The transition across r²SCAN+U+rVV10's least direct gap, at the zone-boundary point k = (0, 0, 0.5), is weak: its Kane energy 2|p|²/m is 0.62 eV, as a mean over polarisations (0.00 along a, 1.9 along b and 0.00 along c). The first transition at that point whose mean Kane energy is 1 eV or more lies 1.25 eV higher.", "Some polarisation reaches 1 per μm at 3.72 eV, and at 4.58 eV all of them do, a spread of 0.86 eV. By axis, it is first reached at 4.58 eV along a, 3.72 eV along b and 4.54 eV along c.", "Up to 11 eV, the mean ε₂, smoothed by 0.1 eV, has peaks of 2.5 at 5.1 eV and 6.6 at 7.6 eV.", "The remaining notes are on the crystal's structure and ground state.", "The magnetic order is undecided, since the lowest states are too close to rank with confidence."]}, "run_times": {"this_property": ["HSE06 single point with band energies (6 atoms, 108 k-points, bands at 7 k-points, spin-polarised): 30 s on 16 vCPUs (Intel Xeon).", "r²SCAN+U+rVV10 single point with independent-particle optics (6 atoms, 576 k-points, 288-point k-mesh for the optics, 59 bands, k·p interpolation between the k-points, spin-polarised): 2.0 min on 4 vCPUs (Intel Xeon).", "r²SCAN+U+rVV10 single point with independent-particle optics (6 atoms, 576 k-points, 1 k-point for the optics, 20 empty bands, spin-polarised): 3.4 min on 4 vCPUs (Intel Xeon).", "Together these used 29 vCPU-minutes."]}}